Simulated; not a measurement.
{"formula": "La3Pd4Si2", "space_group": "C2/m", "property": "optical response and colour of a metal", "method": {"name": "r²SCAN", "program": "dft", "known_error": "In our tests on 21 metals, its reflectance near 633 nm missed the measured one by 4 percentage points in the median, but by 19 to 28 in copper, TiN and AuAl₂, and in an earlier test by 38 in VN."}, "notes": ["The spectrum is that of independent particles, without local fields or spin–orbit coupling. The free electrons' damping isn't calculated, but taken as 0.1 eV. The transitions between bands are smeared by 0.1 eV, and their lifetimes, which would smooth peaks and dips, are left out.", "A reflectance is a flat surface's at normal incidence, and the colour is that of its mirror reflection in daylight. They and ε are means over polarisations. The film is free-standing and has that mean ε, and the sunlight is AM1.5G. The sphere is far smaller than the wavelength, and a value for a range is a mean over photon energy.", "r²SCAN misplaces the f levels of La, so the transitions from or to them are unreliable.", "The lowest plasmon is taken as the first energy at which ε₁ rises through zero with an ε₂ under 2, or under 5 if that zero is sharp. The strongest peak of energy loss can lie far higher. Over 8 eV ε₁ often grazes zero, so the plasmon can be many eV wide, and another zero could have counted. Its energy hasn't been tested against measurement."], "structure": {"cell": {"a": 11.229, "b": 4.288, "c": 9.016, "beta": 114.16}, "sites": [["La", "2a", 0, 0, 0], ["La", "4i", 0.3725, 0, 0.3057], ["Pd", "4i", 0.1504, 0, 0.4338], ["Pd", "4i", 0.2854, 0, 0.9265], ["Si", "4i", 0.3493, 0, 0.6939]], "relaxed_in": "r²SCAN", "starting_structure": "a calculated one from the Alexandria database"}, "values": {"unscreened_plasma_energy_of_free_electrons_eV": 2.95, "least_unscreened_plasma_energy_over_polarisations_eV": 2.19, "polarisation_of_plasmon_and_onset": "in the direction in which the crystal conducts best", "lowest_plasmon_eV": 12.01, "interband_onset_eV": null, "reflectance_percent": {"450 nm": 42, "550 nm": 45, "633 nm": 50, "650 nm": 50}, "permittivity_at_633_nm": {"ε1": -0.44, "ε2": 14}, "interband_ε2": {"0.5 eV": 62, "0.75 eV": 35, "1 eV": 28, "1.25 eV": 24, "1.5 eV": 18, "2 eV": 14, "3 eV": 11, "5 eV": 7.8}, "plasmonic_quality_−ε1/ε2_at_633_nm": 0.03, "colour_CIELAB": {"L*": 73, "a*": 4, "b*": 4, "C*": 6}, "sunlight_absorbed_by_an_opaque_piece_percent": 47, "daylight_through_a_10_nm_film_percent": 35, "width_of_hyperbolic_range_eV": 0.0, "absorption_of_a_small_sphere_in_water_um2_per_um3": {"400 to 700 nm": 19, "700 to 1350 nm": 6.7}, "mean_interband_ε2_from_800_to_2500_nm": 31}, "ground_state": {"method": "r²SCAN", "program": "dft", "energy_above_hull_meV_per_atom": 42, "magnetic_order": "none"}, "notes_on_the_results": {"notes": ["The free electrons' plasma energy is 2.95 eV (3.3 along b, 3.2 at 8° from c and 2.2 nearly perpendicular to the bc plane). The plasmon is given for light polarised in the direction in which the crystal conducts best. That polarisation's ε₁ first rises through zero at 2.30 eV, but with an ε₂ of 11 that is too damped to count as a plasmon. The lowest zero that is sharp, or has little loss, is the plasmon at 12.01 eV.", "For light polarised in the direction in which the crystal conducts best, the ε₂ of the transitions between bands is already over 1 at 0.3 eV, the lowest energy that is looked at, so no onset is given. A clear window, in which it stays under 1 just above the plasmon, is looked for only where the plasmon lies under 5 eV.", "At 633 nm, by axis, ε is −4.2 + 14i along b, −0.84 + 13i along c and 3.8 + 16i perpendicular to the bc plane. Depending on the polarisation, the reflectance runs from 47 to 55%, a contrast of 8 points.", "The absorption of a small sphere of it in water has no strong, clear peak between 0.5 and 5 eV, but rises to 59 μm² per μm³ by 5 eV. The sphere's plasmon needs ε₁ near −3.5 and a small ε₂.", "From 3.73 eV to 5.25 eV, ε₁ is negative for one polarisation and positive for another, and that is the widest of several such stretches. But to count as hyperbolic it has to be larger in size than ε₂ in both, and no such range is 0.05 eV wide. Within that stretch it comes nearest at 5.08 eV, where ε is −2.3 + 8.8i at 46° from c and 1.5 + 8.0i along b."]}, "run_times": {"this_property": ["r²SCAN single point with independent-particle optics (9 atoms, 288 k-points, 171 bands, k·p interpolation between the k-points): 4.9 min on 4 vCPUs (Intel Xeon)."]}}